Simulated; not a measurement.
{"formula": "Ni3AuZn2", "space_group": "P4/mmm", "property": "plasma frequency and Fermi velocity", "method": {"name": "r²SCAN", "program": "The DFT code and BoltzTraP2 26.3.1", "known_error": "In our tests on 28 metals, its plasma frequencies missed the measured ones by 13% in the median and were mostly too high, most of all in the magnets Fe and FeSn, at 1.7 and 2.6 times the measured."}, "notes": ["BoltzTraP2 interpolated the bands from 243 irreducible k-points. The sums over the Fermi surface are at 300 K, without spin–orbit coupling. The plasma frequency is Drude's, unscreened. All electrons are taken to have one mean free path λ, which isn't calculated. Correlations that make electrons heavier are left out."], "structure": {"cell": {"a": 2.831, "c": 9.238}, "sites": [["Ni", "1a", 0, 0, 0], ["Ni", "2g", 0, 0, 0.3088], ["Au", "1d", 0.5, 0.5, 0.5], ["Zn", "2h", 0.5, 0.5, 0.1577]], "relaxed_in": "r²SCAN", "starting_structure": "a calculated one from the Alexandria database"}, "values": {"plasma_frequency_eV": 5.37, "rms_fermi_velocity_1e5_m_per_s": 5.93, "resistivity_times_mean_free_path_1e-16_ohm_m2": 10.8, "lowest_plasma_frequency_eV": 5.22, "highest_plasma_frequency_eV": 5.66, "resistivity_times_mean_free_path_along_best_axis_1e-16_ohm_m2": 9.49, "resistivity_times_mean_free_path_along_worst_axis_1e-16_ohm_m2": 11.6}, "ground_state": {"method": "r²SCAN", "program": "dft", "energy_above_hull_meV_per_atom": 49, "magnetic_order": "none"}, "notes_on_the_results": {"notes": ["The plasma frequency is 5.22 eV in the ab plane and 5.66 along c, with a root mean square of 5.37. On their own k-mesh, these sums have 0.39 states per eV and atom at the Fermi level.", "The resistivity times λ is 11.6 × 10⁻¹⁶ Ω m² in the ab plane and 9.49 along c, with a harmonic mean of 10.8."]}, "run_times": {"this_property": ["r²SCAN single point with band energies, 3 runs (6 atoms, 588 k-points): from 11 s (bands at 110 k-points) to 19 s (bands at 320 k-points) on 4 vCPUs (AMD EPYC), summing to 47 s.", "BoltzTraP2, band interpolation and Boltzmann transport, 2 runs (6 atoms, 9 bands): 9 s (243 irreducible k-points) and 11 s (110 irreducible k-points) on 4 vCPUs (Intel Xeon).", "Together these used 4.5 vCPU-minutes."]}}